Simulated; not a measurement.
{"formula": "ReF6", "space_group": "Pnma", "property": "magnetic ordering temperature, exchange couplings and magnons", "method": {"name": "r²SCAN+rVV10 fit to collinear orders' energies, with a classical Monte Carlo", "program": "The DFT code and UppASD 6.0.2", "known_error": "On insulators in our tests, it came within a quarter of the measured ordering temperature for 8 of 17, and was mostly too high."}, "notes": ["These values belong to the calculated collinear order, which may well not be the real one, and another order would have others.", "The couplings are from the energies of collinear orders, with the relaxed crystal held. 15 runs were made, in cells of up to 56 atoms. The k-meshes have 24 to 54 points.", "The Curie–Weiss temperature is much rougher than an ordering temperature, and can have the wrong sign where couplings compete.", "A coupling's neighbours are the number of such pairs that an atom of its first site has, on average.", "With the same couplings, quantum spins S would have mean-field and Curie–Weiss temperatures (S + 1)/S times as large as these classical ones.", "The values leave out spin–orbit coupling.", "The remaining notes are on the crystal's structure and ground state.", "Without a U, the gap in r²SCAN+rVV10 of a compound with moments on an open d shell can be several times too narrow.", "The magnetic orders were compared without spin–orbit coupling, which is strong on Re, and can change which is lowest.", "r²SCAN+rVV10 can choose the wrong magnetic order, or give one to a crystal that really has none."], "caution": "The crystal's structure or ground state is in some doubt; see the notes after the results.", "values": {"curie_temperature_K": 6.1, "mean_field_temperature_K": 8.2, "curie_weiss_temperature_K": 8.2, "model_keeps_the_order": true, "magnon_bandwidth_meV": 6.7, "spin_wave_stiffness_meV_Å2": 16, "exchange_stiffness_pJ_per_m": 0.07, "mean_spins_with_what_they_induce_μB": {"Re": 1.0}, "chief_couplings": [{"pair": "Re–Re", "distance_Å": 4.8, "neighbours": 2, "J_meV": 0.14}, {"pair": "Re–Re", "distance_Å": 4.85, "neighbours": 2, "J_meV": 0.45}, {"pair": "Re–Re", "distance_Å": 4.91, "neighbours": 2, "J_meV": 0.23}, {"pair": "Re–Re", "distance_Å": 5.36, "neighbours": 4, "J_meV": 0.04}, {"pair": "Re–Re", "distance_Å": 5.62, "neighbours": 2, "J_meV": 0.12}, {"pair": "Re–Re", "distance_Å": 6.25, "neighbours": 2, "J_meV": 0.02}]}, "structure": {"cell": {"a": 9.196, "b": 8.463, "c": 4.797}, "sites": [["Re", "4c", 0.1275, 0.25, 0.0876], ["F", "4c", 0.0073, 0.25, 0.7793], ["F", "4c", 0.248, 0.25, 0.3964], ["F", "8d", 0.0139, 0.0941, 0.2389], ["F", "8d", 0.2413, 0.0938, 0.9386]], "relaxed_in": "r²SCAN+rVV10", "starting_structure": "a calculated one from the Materials Cloud three-dimensional crystals database, as copied in the data set Massive Atomic Diversity"}, "ground_state": {"method": "r²SCAN+rVV10", "program": "dft", "energy_above_hull_meV_per_atom": 0, "magnetic_order": "ferromagnetic", "kind_of_order_is_decided_in_this_method": false}, "notes_on_the_results": {"notes": ["They are fitted to E = −Σ J e·e over pairs of unit vectors, so a positive J favours parallel spins. There are 7 couplings, out to 8.1 Å, which take in those of longer bonds. Of the couplings, 1 is too small to tell from none, and taken as none. The fit has no separate term for 2 bonds within that reach, the shortest at 7.43 Å, so their couplings are either missing or taken in by others. The fit misses the energies by 0.00 meV per spin, where those energies span 1.7 meV per spin.", "All of one atom's couplings add up to: Re +2.11 meV.", "In the model this order is stable against every small turn, so no spiral, canting or other order lies lower.", "The magnons are from linear spin-wave theory without anisotropy. Their stiffness is the geometric mean of three principal values that run from 12 to 27 meV Å².", "The remaining notes are on the crystal's structure and ground state.", "The magnetic order is undecided, since the lowest states are too close to rank with confidence.", "The gap depends on the order: in r²SCAN+rVV10 and on the same k-points, another state, with opposed spins and no net moment, has a gap that is 0.06 eV wider."]}, "run_times": {"this_property": ["r²SCAN+rVV10 single point, 15 runs (spin-polarised): from 15 s (28 atoms, 54 k-points) to 53 s (56 atoms, 36 k-points) on 16 vCPUs (Intel Xeon), summing to 9.4 min.", "UppASD, classical Heisenberg Monte Carlo temperature scan with the model's ground state and spin waves (4 spins and 28 couplings per cell, supercells of some thousands of spins): 18 s on 16 vCPUs (AMD EPYC).", "Together these used 2.6 vCPU-hours."]}}